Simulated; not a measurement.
{"formula": "PrMg", "space_group": "Pm-3m", "property": "phonon-limited electrical resistivity", "method": {"name": "Harmonic phonons and their coupling to the electrons by linear response in r²SCAN, without spin–orbit coupling, and then the Boltzmann equation, whose result our own script scales to the converged plasma energy", "program": "our DFT code", "known_error": "In our tests it gave 0.35 to 1.6 times the measured resistivities of 37 compounds, and typically 0.85 times, but no crystal in those tests has 4f moments."}, "notes": ["The mesh of phonons stands for a supercell 14 Å wide. The electrons' smearing of 0.4 eV, with which the phonons were calculated, can hide a weak charge-density wave. For the sums over the Fermi surface, the phonons and their coupling were interpolated onto a much denser mesh.", "The wire is a square one along an edge of the cubic cell, whose walls scatter every electron diffusely. Wires in other directions may differ: in our two tests on cubic metals, they gave up to 7% more in NiAl, and about twice as much in ReO₃.", "The mean free path isn't scaled to the converged plasma energy, and its convergence with the mesh for the Fermi surface wasn't checked. With an eighth of the points on the mesh for the Fermi surface, the resistivity comes out within 1%, and the wire's differs by under 1%. The full mesh's density of states is within 3% of the converged one. The phonons' own mesh wasn't refined.", "The 4f moments of Pr, which would scatter the carriers too, are left out.", "In our tests on 20 superconductors, λ in r²SCAN was typically 1.5 times the value inferred from experiment.", "The remaining notes are on the crystal's structure and ground state.", "Pr is calculated as trivalent, with its 4f electrons held in the core, so their moment and levels are left out. Its PAW file is pslibrary's, regenerated with an added f projector that was set by agreement with VASP."], "caution": "The crystal's structure or ground state is in some doubt; see the notes after the results.", "values": {"resistivity_300K_microohm_cm": 59, "resistivity_rise_300K_percent_per_K": 0.35, "resistivity_77K_microohm_cm": 12, "resistivity_of_8nm_wire_along_best_of_three_axes_300K_microohm_cm": 68, "current_weighted_mean_free_path_300K_nm": 3.1, "drude_lifetime_300K_fs": 6.9, "electronic_thermal_conductivity_by_wiedemann_franz_300K_W_per_m_K": 13, "plasma_energy_eV": 3.5, "root_mean_square_fermi_speed_1e6_m_per_s": 0.36, "states_of_both_spins_at_fermi_level_per_eV_per_atom": 1.1, "electron_phonon_coupling_lambda": 0.55, "transport_electron_phonon_coupling": 0.63, "phonon_energy_below_which_half_of_the_transport_coupling_lies_meV": 8.8, "phonon_energy_below_which_half_of_the_resistivity_at_77K_lies_meV": 8.1}, "structure": {"cell": {"a": 3.923}, "sites": [["Pr", "1a", 0, 0, 0], ["Mg", "1b", 0.5, 0.5, 0.5]], "relaxed_in": "r²SCAN", "starting_structure": "a measured one from the Crystallography Open Database"}, "ground_state": {"method": "r²SCAN", "program": "our DFT code", "energy_above_hull_meV_per_atom": 0, "magnetic_order_without_4f_moments": "none"}, "notes_on_the_results": {"notes": ["In μΩ cm, the resistivity is 1207 times the transport coupling, λ_tr, over the square of the plasma energy in eV, times 0.98 for how fully 300 K excites the phonons, and times 0.97 for the rest: the current favours the states that scatter least, and the bands change within kT of the Fermi level. The rise with temperature and the value at 77 K are by Ziman's formula, which at 77 K lay 10 to 80% above the full Boltzmann equation in our tests.", "The remaining notes are on the crystal's structure and ground state.", "Learned potentials relaxed some other structures of this formula and put them higher, and DFT didn't calculate them, so one may still be lower."]}, "run_times": {"this_property": ["Our DFT code, r²SCAN single point (2 atoms, 128 k-points): 4 s on 4 vCPUs (Intel Xeon).", "Our DFT code, r²SCAN relaxation, 2 runs (2 atoms, 2 steps): 6 s (1,458 k-points) and 8 s (3,456 k-points) on 4 vCPUs (Intel Xeon).", "Our DFT code, r²SCAN DFPT electron–phonon coupling with its ground state, Boltzmann resistivity and Eliashberg equations (2 atoms, 864 k-points, 32-point q-mesh, 23,328-point fine k- and q-mesh): 2.1 min on 16 vCPUs (Intel Xeon).", "Together these used 34 vCPU-minutes."]}}